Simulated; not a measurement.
{"material": "Pt3Ag", "structure_type": "space group Pm-3m", "space_group": "Pm-3m (221)", "method": "Plane-wave PAW DFT, on a perfect, fully ordered crystal. r²SCAN, PBEsol and RPBE each relaxed it at 0 K within its space group, and searched its primitive cell for a lower electronic or magnetic state. Each keeps its own lattice. The main method is r²SCAN, whose lattice and moments any further method takes, with no such search. Spin–orbit coupling is left out unless it's named. The linearised Boltzmann equation was solved with harmonic phonons and their couplings from density-functional perturbation theory. It leaves out thermal expansion, anharmonicity, defects, and scattering by other electrons or by spins. A mean resistivity is that of the mean conductivity. A mean free path is the Fermi surface's ρλ over the resistivity, unless it's weighted by the current.", "lab_check": "This method missed its lab check. At room temperature the main method differed from the measured phonon-limited resistivities of 10 compounds by a factor of 1.6 on average (7 too low). Studies of one compound can differ by 70%. It differed from 16 less certain values, most of which include defects' resistance, by a factor of 1.9 on average (15 too low).", "conventional_cell_by_method": {"r²SCAN": {"a_A": 3.9686}, "PBEsol": {"a_A": 3.9399}, "RPBE": {"a_A": 4.0277}}, "primitive_cell_in_r²SCAN": {"vectors_A": [[3.9686, 0.0, 0.0], [0.0, 3.9686, 0.0], [0.0, 0.0, 3.9686]], "fractional_sites": [["Pt", 0.0, 0.5, 0.5], ["Pt", 0.5, 0.0, 0.5], ["Pt", 0.5, 0.5, 0.0], ["Ag", 0.0, 0.0, 0.0]]}, "by_method": {"r²SCAN": {"resistivity_uohm_cm": {"295 K": 9.07, "373 K": 11.4, "673 K": 19.6}, "at_295_K": {"mean_free_path_nm": 7.67, "current_weighted_mean_free_path_nm": 10.6}, "on_the_0_K_Fermi_surface": {"electron_phonon_coupling": 0.423, "transport_coupling": 0.39, "log_mean_phonon_meV": 10.9, "squared_plasma_energy_eV2": 43.0}}, "PBEsol": {"resistivity_uohm_cm": {"295 K": 7.57, "373 K": 9.51, "673 K": 16.6}, "at_295_K": {"mean_free_path_nm": 8.88, "current_weighted_mean_free_path_nm": 11.7}, "on_the_0_K_Fermi_surface": {"electron_phonon_coupling": 0.352, "transport_coupling": 0.326, "log_mean_phonon_meV": 11.9, "squared_plasma_energy_eV2": 43.6}}, "RPBE": {"resistivity_uohm_cm": {"295 K": 9.88, "373 K": 12.4, "673 K": 21.4}, "at_295_K": {"mean_free_path_nm": 7.15, "current_weighted_mean_free_path_nm": 9.67}, "on_the_0_K_Fermi_surface": {"electron_phonon_coupling": 0.4, "transport_coupling": 0.374, "log_mean_phonon_meV": 10.2, "squared_plasma_energy_eV2": 38.3}}, "r²SCAN with spin–orbit coupling": {"resistivity_uohm_cm": {"295 K": 13.6, "373 K": 17.2, "673 K": 30.1}, "at_295_K": {"mean_free_path_nm": 5.53, "current_weighted_mean_free_path_nm": 6.98}, "on_the_0_K_Fermi_surface": {"electron_phonon_coupling": 0.427, "transport_coupling": 0.406, "log_mean_phonon_meV": 11.0, "squared_plasma_energy_eV2": 30.5}}}, "mean_resistivity_at_295_K": {"range_across_methods_as_percent_of_their_mean": 61.0, "over_copper's_in_the_same_functional": {"r²SCAN": 5.47, "PBEsol": 4.67, "RPBE": 5.3, "r²SCAN with spin–orbit coupling": 8.23}}, "convergence_in_r²SCAN_at_295_K": {"meshes": {"electrons": [16, 16, 16], "phonons": [4, 4, 4], "scattering": [16, 16, 16]}, "compared_with": {"electrons": [24, 24, 24], "phonons": [6, 6, 6], "scattering": [24, 24, 24]}, "largest_change_of_the_resistivity_along_an_axis_percent": -0.5}, "run_times": ["r²SCAN relaxation of the crystal, with a search for lower electronic states, in the DFT code (4 atoms): 56 s on 32 vCPUs (AMD EPYC).", "PBEsol relaxation of the crystal, with a search for lower electronic states, in the DFT code (4 atoms): 66 s on 32 vCPUs (Intel Xeon).", "RPBE relaxation of the crystal, with a search for lower electronic states, in the DFT code (4 atoms): 25 s on 32 vCPUs (AMD EPYC).", "r²SCAN phonons and phonon-limited resistivity, in the DFT code, 2 runs (4 atoms): 657 to 831 s each on 32 vCPUs (Intel Xeon).", "PBEsol phonons and phonon-limited resistivity, in the DFT code, 2 runs (4 atoms): 277 to 602 s each on 32 vCPUs (AMD EPYC, Intel Xeon).", "RPBE phonons and phonon-limited resistivity, in the DFT code, 2 runs (4 atoms): 279 to 527 s each on 32 vCPUs (AMD EPYC).", "r²SCAN with spin–orbit coupling phonons and phonon-limited resistivity, in the DFT code, 2 runs (4 atoms): 1,772 to 2,987 s each on 32 vCPUs (AMD EPYC, AMD EPYC 9755).", "r²SCAN phonons and phonon-limited resistivity, in the DFT code (4 atoms): 172 s on one H100."]}